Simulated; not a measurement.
{"formula": "TiV2Pt", "space_group": "Ama2", "property": "orbital make-up of the electronic states", "method": {"name": "r²SCAN, with Löwdin's projections of the states", "program": "our DFT code", "known_error": "In our tests on 61 crystals, our DFT code and VASP agreed within 0.05 eV on a centre and 1 point on a share nine times in ten, but another choice of orbitals often changes a share by 10 to 60% of itself, and typically moves a centre by 0.1 eV, or by 0.3 for an early metal's d and 0.7 for a metal's p."}, "notes": ["Our DFT code projects the states on free atoms' orbitals, made orthogonal by Löwdin's method, and our own script averages over energy, so counts and shares are approximate.", "A shell's centre is the mean energy of the middle 80% of its filled states, over all its element's atoms, and its marks are the means around their 10% and 90% points. Its count includes its share of the bonds, so a formally empty shell has one too.", "Energies are from the Fermi level, and states are counted down to −12 eV, or −17 for Ti 3d and V 3d. A shell may have gaps between its marks, so its centre is a mean and needn't be a level. Weight in a distant band can pull a mark far out, and the centre too.", "Densities of states are of both spins, and are converged to about 5%, except beside narrow peaks and in dips. Those at the Fermi level are averaged over about 0.1 eV, so beside a steep edge they take in its tail.", "The rest of the states lies in shells that aren't named, such as most elements' outer s, or in no orbital, as between the atoms. Most metals' empty p shells aren't projected on, so their neighbours' counts and shares take in part of that weight.", "These states are calculated without spin–orbit coupling, which would split Pt 5d."], "caution": "The crystal's structure or ground state is in some doubt; see the notes after the results.", "values": {"filled_shells": {"Ti 3d": {"electrons_per_atom": 3.0, "centre_eV": -1.9, "lower_mark_eV": -5.0, "upper_mark_eV": -0.5}, "V 3d": {"electrons_per_atom": 3.9, "centre_eV": -1.68, "lower_mark_eV": -4.7, "upper_mark_eV": -0.5}, "Pt 5d": {"electrons_per_atom": 8.8, "centre_eV": -4.68, "lower_mark_eV": -5.3, "upper_mark_eV": -3.1}}, "states_at_the_fermi_level_per_eV_per_atom": 0.61, "mean_states_per_eV_per_atom_in_ranges_from_the_fermi_level": {"−1.5 to 0 eV": 1.21, "−0.3 to 0 eV": 0.58, "0 to 0.3 eV": 0.96, "0 to 1.5 eV": 1.07}, "shares_at_the_fermi_level_percent": {"V 3d": 64, "Ti 3d": 18, "Pt 5d": 8, "the rest": 10}, "states_at_the_fermi_level_per_eV_per_atom_of_its_element": {"Ti 3d": 0.44, "V 3d": 0.78, "Pt 5d": 0.19}}, "structure": {"cell": {"a": 4.842, "b": 6.9, "c": 6.892}, "sites": [["Ti", "4b", 0.25, 0.127, 0], ["V", "4a", 0, 0, 0.3777], ["V", "4b", 0.25, 0.3764, 0.2485], ["Pt", "4b", 0.25, 0.2508, 0.6252]], "relaxed_in": "r²SCAN", "starting_structure": "a calculated one from the Open Quantum Materials Database"}, "ground_state": {"method": "r²SCAN", "program": "our DFT code", "energy_above_hull_meV_per_atom": 7, "magnetic_order": "antiferromagnetic", "kind_of_order_is_decided_in_this_method": false}, "notes_on_the_results": {"notes": ["Within 1.5 eV of the Fermi level the density of states, per eV and atom and averaged over about 0.1 eV, is highest (2.13) at −1.45 eV. It stays above half of that from −1.78 to −0.73 eV, which reaches beyond those 1.5 eV. Within 1.5 eV of the Fermi level it is lowest (0.54) at −0.10 eV.", "The remaining notes are on the crystal's structure and ground state.", "The magnetic order is undecided, since the lowest states are too close to rank with confidence. DFT often gives a metal weak moments that the real one lacks, so this one's may not be real."]}, "run_times": {"this_property": ["Our DFT code, r²SCAN single point with density of states (16 atoms, 200 k-points, 1,400-point k-mesh for the density of states, spin-polarised): 2.6 min on 16 vCPUs (AMD EPYC)."]}}